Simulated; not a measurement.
{"material": "amorphous SiO₂/largely crystalline HfO₂ with an oxide layer of Al, at 10.9×10¹⁴ cations/cm²", "family": "thinner and thicker dipole layers between amorphous silica and largely crystalline hafnia", "design": {"dopant": "Al", "codopant": null, "share": 50, "cations": 12}, "added_cations_1e14_per_cm2": {"Al": 10.88}, "method": "Learned potentials made this structure. NEP89 quenched the two films, and PET-MAD relaxed them, and then, with every mass set to 25 u, melted the middle of the stack at 5000 K, held it at 3200 K for 4.5 ps, cooled it to 1400 K in 9 ps and then to 100 K, and relaxed it. r²SCAN at 500 eV (PAW, Γ point, dipole correction) then relaxed it for up to 12 steps, towards 0.12 eV/Å. Atoms tagged 0 stayed where the potentials put them, and those tagged 2 moved as one body. The undoped stacks' and crystalline oxides' values were calculated beforehand in the DFT code, with the same PAW files. A threshold shift is the vacuum step of a blank, which is the same stack with a layer of HfO₂, less this stack's. The blank's layer has as many cations as this one. What HSE06 adds to the blank is taken from a blank with eight. No cell was tested for whether bonds still join the silica to the hafnia.", "check_against_measurements": "At this dose the method failed its check. With La, Al and Y, mean shifts from the blank were 0.37 V off, where predicting no shift gives 0.29, though the three came out in the measured order. From the stack with no layer, which wasn't the check's zero, they were 0.20 V off. The measured values were interpolated or scaled from other doses, and the other elements and quantities are unchecked at this one. Measured with Al alone, in other stacks: +40 mV for each 10¹⁴/cm² (Suarez-Segovia et al., IEEE Electron Device Letters), and +0.12 V for 0.56 nm of its oxide (Zheng et al., IEEE Transactions on Electron Devices, 2022).", "limits": "There is no silicon channel, gate metal or fixed charge, and the layer was put at the interface by hand. The potentials have no explicit long-range electrostatics. PET-MAD's energies favour large dipoles more than r²SCAN's do, so it probably exaggerates differences between layers. The slab's free faces can set its gap. The melt's height is fixed by an assumed volume for each oxide, which the added thickness mostly repeats.", "note": "This is one small glass. Its step scatters from glass to glass by 0.6 to 1.2 V, depending on the layer, so only the mean of many is a prediction. A state's shares are as the DFT code divides it among the atoms, and another division would give other shares.", "zero_of_the_shifts": "The blank only adds HfO₂ to HfO₂, which should shift nothing, yet its vacuum step lies 0.41 ± 0.05 V from that of the stack with no layer, for an unknown cause. So the zero of these shifts is unsure by about that much, and those from the blank were mostly more negative than the measured ones.", "threshold_shift_of_all_cells_V": {"mean": 0.295, "standard_error": 0.088, "cells": 125, "mean_from_the_stack_with_no_layer": 0.718}, "r2SCAN": {"vacuum_step_hafnia_less_silica_eV": -2.212, "slab_gap_eV": 3.937, "highest_filled_state_shares": {"O": 0.95, "Si": 0.02, "Hf": 0.0, "Al": 0.02}, "lowest_empty_state_shares": {"O": 0.43, "Si": 0.0, "Hf": 0.54, "Al": 0.03}, "threshold_shift_V": 0.229, "largest_force_left_eV_per_angstrom": 0.081, "dopants": {"Al": {"effective_coordination_number": 4.11, "oxygen_bond_angstrom": 1.8, "share_of_its_oxygens_on_Si": 0.42, "share_of_its_oxygens_on_Hf": 0.56}}, "Si_O_Si_bridges": 40, "oxygens_on_one_Si": 16, "O_O_bonds": 0}, "structure_from_the_learned_potentials": {"cell_angstrom": [10.5, 10.5, 30.0], "elements": "O Si O O O O O O O O O O O Si Si Si O O Si Si O O O O Si Si O Si Si O Si O Si O O O O Si O Si Si O O O Si O O O O O Si O O O O O O O Si O Si O Si O O Si Si Si Si O O O Hf O O Hf Hf O O O O O O O O O O O O Hf O O O Hf O Hf O O O O O O Hf O Hf O O Hf Hf Hf O O Hf O O O Hf Hf O O O O Hf O Hf Hf O Hf O Hf O Hf O O Hf Hf O O O Hf O O O Hf O O Al O Al O Al O Al Al Al Al O Al O Al Al O O O O O O Al O Al O O O O", "tags": "011001110001000011001101111100011001001110000010100101100001111000110011111211222221112122211112112122211122112122221122112121221122211222111212111111111111111111111111111111", "positions_angstrom": [[9.02, 7.674, 6.35], [6.662, 0.158, 16.248], [3.127, 7.11, 11.108], [6.569, 7.898, 8.96], [5.704, 0.952, 8.002], [1.363, 1.972, 15.183], [5.325, 8.288, 11.931], [2.263, 1.448, 10.482], [7.184, 9.766, 6.413], [5.627, 4.313, 5.784], [6.888, 3.154, 7.669], [1.258, 3.59, 11.684], [9.786, 10.264, 6.31], [10.114, 6.482, 6.688], [3.222, 9.884, 6.631], [6.782, 3.162, 6.041], [7.761, 9.646, 15.575], [9.492, 10.025, 11.556], [4.653, 4.762, 7.05], [9.652, 3.538, 6.325], [5.538, 6.06, 10.576], [2.106, 9.43, 10.043], [3.261, 10.345, 8.183], [5.687, 2.557, 10.038], [5.306, 4.427, 13.499], [2.038, 7.816, 10.116], [0.546, 1.407, 12.726], [9.737, 8.368, 11.553], [9.175, 4.836, 8.947], [6.327, 1.685, 5.55], [5.993, 0.391, 6.478], [7.182, 10.094, 10.301], [0.095, 1.481, 14.295], [0.166, 2.249, 6.184], [3.303, 5.57, 6.626], [9.386, 8.038, 13.196], [5.41, 5.811, 8.016], [2.508, 6.942, 7.043], [5.21, 0.751, 11.994], [5.974, 2.065, 11.541], [7.736, 8.759, 9.597], [2.224, 7.022, 8.635], [3.272, 8.268, 6.55], [9.987, 6.098, 8.28], [8.67, 9.215, 6.841], [1.891, 0.118, 6.009], [8.476, 7.82, 10.702], [4.352, 3.371, 7.887], [7.612, 1.741, 11.654], [10.084, 5.055, 5.878], [0.534, 0.724, 6.713], [9.906, 4.596, 10.327], [1.067, 7.062, 6.331], [3.002, 2.17, 13.086], [6.677, 4.247, 14.437], [8.748, 9.251, 8.462], [8.274, 3.358, 5.469], [9.363, 3.619, 7.908], [5.638, 2.512, 8.475], [5.556, 3.4, 12.323], [7.972, 0.177, 11.575], [4.769, 5.863, 12.988], [10.386, 4.457, 11.861], [4.597, 10.316, 5.91], [0.81, 0.624, 8.342], [6.348, 6.304, 9.216], [1.834, 2.11, 11.969], [4.657, 6.876, 11.667], [2.168, 0.381, 9.232], [7.698, 5.417, 9.211], [7.359, 9.979, 12.956], [0.562, 7.754, 10.901], [5.585, 9.927, 20.329], [7.453, 8.908, 20.786], [1.932, 1.406, 18.667], [2.051, 0.81, 24.098], [0.298, 7.935, 19.271], [4.634, 9.486, 14.316], [3.8, 7.208, 24.53], [3.8, 10.015, 24.471], [7.299, 10.017, 24.478], [7.302, 1.959, 24.529], [3.801, 4.766, 24.476], [0.416, 8.14, 17.168], [6.188, 1.471, 15.378], [0.268, 6.351, 20.71], [9.04, 4.812, 22.522], [0.508, 1.085, 20.743], [9.049, 7.534, 22.715], [9.05, 0.812, 24.101], [5.549, 10.06, 22.517], [5.652, 2.768, 18.267], [9.038, 6.894, 18.964], [2.275, 10.456, 20.47], [8.952, 4.296, 18.776], [2.051, 6.06, 24.103], [7.357, 3.643, 20.73], [0.258, 9.061, 20.929], [9.039, 10.061, 22.516], [9.522, 1.743, 18.874], [7.298, 4.768, 24.484], [5.549, 4.812, 22.521], [5.552, 0.811, 24.102], [7.249, 0.917, 20.129], [5.257, 5.232, 20.424], [0.166, 3.751, 20.852], [3.8, 1.956, 24.528], [0.301, 3.397, 23.003], [3.655, 2.622, 18.775], [1.977, 5.287, 20.402], [2.048, 4.808, 22.52], [7.531, 3.843, 16.866], [3.802, 8.646, 23.0], [2.051, 2.282, 22.711], [5.551, 7.533, 22.717], [2.048, 10.057, 22.515], [1.68, 6.667, 16.778], [8.992, 5.274, 20.493], [0.298, 10.016, 24.468], [0.301, 7.208, 24.528], [7.051, 6.816, 17.495], [3.938, 7.471, 16.631], [0.301, 8.645, 22.998], [3.702, 2.479, 16.606], [7.3, 3.402, 23.005], [7.571, 2.683, 18.939], [7.302, 7.21, 24.531], [3.801, 3.397, 23.002], [3.973, 3.589, 20.642], [8.673, 5.521, 17.12], [0.302, 1.957, 24.527], [9.049, 6.062, 24.106], [5.553, 2.284, 22.716], [7.107, 6.215, 20.438], [9.136, 0.097, 20.547], [5.552, 6.061, 24.106], [9.051, 2.285, 22.714], [0.299, 4.766, 24.474], [3.811, 9.125, 20.947], [5.705, 3.171, 16.163], [3.679, 6.233, 20.862], [2.05, 7.531, 22.713], [9.088, 3.928, 12.64], [7.3, 8.651, 23.002], [1.871, 6.646, 18.773], [4.887, 5.444, 18.457], [5.421, 9.747, 12.84], [9.273, 2.325, 14.714], [4.123, 9.125, 15.886], [9.011, 5.559, 14.974], [1.77, 0.072, 17.552], [5.705, 8.294, 19.052], [10.199, 6.581, 14.028], [8.635, 9.503, 14.082], [5.26, 7.031, 17.761], [2.991, 2.524, 14.83], [7.601, 0.892, 17.41], [9.24, 0.381, 17.691], [10.23, 10.266, 14.464], [7.385, 7.617, 19.341], [0.704, 9.223, 15.675], [1.859, 9.392, 18.874], [4.278, 3.878, 14.686], [0.246, 5.414, 16.871], [5.369, 9.93, 16.875], [1.908, 3.762, 19.034], [0.348, 5.767, 12.686], [0.584, 2.514, 19.583], [0.932, 7.552, 14.906], [8.508, 3.913, 14.247], [4.107, 0.881, 19.832], [0.188, 0.145, 16.821], [2.43, 9.748, 16.127], [9.252, 9.544, 18.85]]}, "structure_after_r2SCAN": {"cell_angstrom": [10.5, 10.5, 30.0], "elements": "O Si O O O O O O O O O O O Si Si Si O O Si Si O O O O Si Si O Si Si O Si O Si O O O O Si O Si Si O O O Si O O O O O Si O O O O O O O Si O Si O Si O O Si Si Si Si O O O Hf O O Hf Hf O O O O O O O O O O O O Hf O O O Hf O Hf O O O O O O Hf O Hf O O Hf Hf Hf O O Hf O O O Hf Hf O O O O Hf O Hf Hf O Hf O Hf O Hf O O Hf Hf O O O Hf O O O Hf O O Al O Al O Al O Al Al Al Al O Al O Al Al O O O O O O Al O Al O O O O", "tags": "011001110001000011001101111100011001001110000010100101100001111000110011111211222221112122211112112122211122112122221122112121221122211222111212111111111111111111111111111111", "positions_angstrom": [[9.02, 7.674, 6.35], [6.905, 0.149, 16.196], [3.197, 7.163, 11.11], [6.569, 7.898, 8.96], [5.704, 0.952, 8.002], [1.595, 1.909, 15.153], [5.44, 8.291, 11.911], [2.366, 1.449, 10.449], [7.184, 9.766, 6.413], [5.627, 4.313, 5.784], [6.888, 3.154, 7.669], [1.358, 3.572, 11.591], [9.786, 10.264, 6.31], [10.114, 6.482, 6.688], [3.222, 9.884, 6.631], [6.782, 3.162, 6.041], [7.974, 9.607, 15.521], [9.607, 10.014, 11.48], [4.653, 4.762, 7.05], [9.652, 3.538, 6.325], [5.559, 6.045, 10.579], [2.098, 9.437, 10.049], [3.261, 10.345, 8.183], [5.707, 2.562, 10.04], [5.471, 4.463, 13.478], [2.084, 7.819, 10.101], [0.723, 1.387, 12.7], [9.808, 8.353, 11.494], [9.175, 4.836, 8.947], [6.327, 1.685, 5.55], [5.993, 0.391, 6.478], [7.228, 10.081, 10.315], [0.306, 1.444, 14.274], [0.166, 2.249, 6.184], [3.303, 5.57, 6.626], [9.526, 8.021, 13.146], [5.41, 5.811, 8.016], [2.508, 6.942, 7.043], [5.364, 0.776, 12.032], [6.104, 2.084, 11.519], [7.749, 8.742, 9.594], [2.224, 7.022, 8.635], [3.272, 8.268, 6.55], [9.987, 6.098, 8.28], [8.67, 9.215, 6.841], [1.891, 0.118, 6.009], [8.514, 7.812, 10.694], [4.352, 3.371, 7.887], [7.747, 1.759, 11.561], [10.084, 5.055, 5.878], [0.534, 0.724, 6.713], [9.917, 4.573, 10.314], [1.067, 7.062, 6.331], [3.157, 2.234, 13.024], [6.854, 4.3, 14.414], [8.748, 9.251, 8.462], [8.274, 3.358, 5.469], [9.363, 3.619, 7.908], [5.638, 2.512, 8.475], [5.758, 3.428, 12.321], [8.099, 0.193, 11.517], [4.863, 5.884, 12.992], [10.486, 4.419, 11.809], [4.597, 10.316, 5.91], [0.81, 0.624, 8.342], [6.348, 6.304, 9.216], [1.974, 2.124, 11.924], [4.722, 6.9, 11.664], [2.168, 0.381, 9.232], [7.698, 5.417, 9.211], [7.537, 10.005, 12.924], [0.609, 7.698, 10.855], [5.953, 9.848, 20.194], [7.816, 8.822, 20.674], [2.269, 1.303, 18.555], [2.437, 0.747, 23.967], [0.668, 7.837, 19.144], [4.976, 9.481, 14.33], [4.186, 7.146, 24.399], [4.186, 9.953, 24.34], [7.684, 9.955, 24.348], [7.688, 1.896, 24.398], [4.186, 4.704, 24.345], [0.705, 8.027, 17.05], [6.454, 1.48, 15.347], [0.661, 6.263, 20.59], [9.426, 4.75, 22.391], [0.88, 1.014, 20.639], [9.435, 7.472, 22.584], [9.435, 0.75, 23.97], [5.935, 9.998, 22.386], [5.987, 2.703, 18.173], [9.415, 6.781, 18.855], [2.629, 10.357, 20.338], [9.325, 4.184, 18.642], [2.436, 5.998, 23.972], [7.731, 3.565, 20.61], [0.642, 8.986, 20.797], [9.425, 9.999, 22.386], [9.868, 1.631, 18.771], [7.684, 4.706, 24.353], [5.935, 4.75, 22.391], [5.937, 0.749, 23.971], [7.615, 0.838, 20.028], [5.646, 5.148, 20.283], [0.518, 3.661, 20.724], [4.186, 1.894, 24.398], [0.687, 3.335, 22.872], [3.998, 2.518, 18.678], [2.374, 5.209, 20.26], [2.434, 4.746, 22.389], [7.854, 3.793, 16.734], [4.188, 8.584, 22.869], [2.437, 2.219, 22.58], [5.936, 7.471, 22.586], [2.434, 9.995, 22.384], [1.994, 6.593, 16.61], [9.38, 5.178, 20.36], [0.684, 9.954, 24.337], [0.687, 7.146, 24.398], [7.426, 6.758, 17.393], [4.297, 7.413, 16.536], [0.687, 8.583, 22.868], [3.967, 2.432, 16.53], [7.686, 3.34, 22.875], [7.922, 2.598, 18.81], [7.688, 7.148, 24.4], [4.187, 3.335, 22.871], [4.332, 3.528, 20.531], [9.021, 5.45, 17.019], [0.688, 1.895, 24.397], [9.435, 6.0, 23.975], [5.938, 2.222, 22.586], [7.484, 6.134, 20.305], [9.511, 0.025, 20.427], [5.937, 5.999, 23.976], [9.436, 2.223, 22.584], [0.685, 4.704, 24.343], [4.184, 9.05, 20.816], [5.96, 3.191, 16.105], [4.074, 6.17, 20.691], [2.436, 7.469, 22.582], [9.238, 3.869, 12.646], [7.686, 8.588, 22.872], [2.216, 6.533, 18.604], [5.278, 5.339, 18.303], [5.634, 9.749, 12.804], [9.492, 2.289, 14.706], [4.422, 9.084, 15.862], [9.246, 5.537, 14.911], [2.065, -0.014, 17.434], [6.076, 8.203, 18.935], [10.39, 6.569, 13.939], [8.828, 9.497, 14.02], [5.628, 6.946, 17.643], [3.211, 2.49, 14.78], [7.901, 0.836, 17.341], [9.526, 0.269, 17.592], [10.44, 10.226, 14.399], [7.764, 7.544, 19.215], [0.971, 9.151, 15.562], [2.204, 9.295, 18.738], [4.46, 3.877, 14.659], [0.611, 5.303, 16.69], [5.616, 9.954, 16.88], [2.262, 3.66, 18.93], [0.488, 5.73, 12.602], [0.936, 2.422, 19.459], [1.165, 7.512, 14.769], [8.692, 3.876, 14.262], [4.458, 0.796, 19.724], [0.474, 0.031, 16.735], [2.709, 9.657, 16.013], [9.563, 9.43, 18.744]]}, "run_times": ["melt and quench of 2 cells with the learned potential PET-MAD, 64 runs (174 atoms): 3,056 to 6,190 s each on 4 vCPUs (AMD EPYC).", "r²SCAN relaxation, 128 runs (174 atoms): 103 to 1,002 s each on 16 vCPUs (AMD EPYC, Intel Xeon).", "HSE06 single point, 4 runs (174 atoms): 357 to 930 s each on 16 vCPUs (AMD EPYC, Intel Xeon)."]}